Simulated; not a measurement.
{"film": "Ir", "face": "Ir(111)", "precursor": "Ir(Me-amd)(CO)2", "co_reactants": ["CH3OH"], "abbreviations": {"HMe-amd": "N,N'-dimethylacetamidine, C4H10N2", "Me-amd": "N,N'-dimethylacetamidinate, C4H9N2"}, "about": "A calculated cycle of thermal atomic layer deposition (ALD), in growth on one face of the film itself, so it says nothing of nucleation on another material. Its values are calculated, and use a measurement only where they say so. The precursor and the process may never have been tried, and volatility wasn't calculated. * marks an adsorbed species, (g) a gas and (s) a solid. Formulas show which atoms are joined, and no multiple bonds.", "caveat": "In rev-vdW-DF2's tests of this slab with Cl, CO and an adatom, a finer k-mesh than the energies' moved an energy of adsorption by up to 0.02 eV (1.0%), a wider cell (where the site was the same) by 0.05 eV (2.3%), and more held layers by 0.06 eV (2.9%), where the percentages are of those energies' mean size.", "series": ["Thermal ALD on Ir(111) with CH3OH, in which the metal's precursor changes", "Thermal ALD on Ir(111) from Ir(Me-amd)(CO)2, in which the co-reactant changes", "Thermal ALD from Ir(Me-amd)(CO)2 and CH3OH, in which the film or its face changes"], "conditions": "Ir(Me-amd)(CO)2 at 10 Pa for 2 s, then CH3OH at 100 Pa for 10 s, each followed by 5 s in vacuum.", "method": {"slab": "The slab was cut from the crystal at rev-vdW-DF2's lattice (a = 3.859 Å), and is 11.1 Å thick, with its lowest 67% of atoms held.", "dft": "Plane-wave PAW DFT in our DFT code. Each adsorbed fragment and each step was calculated alone on a slab about 11 to 14 Å wide. Learned potentials proposed poses and paths, and rev-vdW-DF2 gave the structures and the adsorbates' harmonic vibrations. r²SCAN+rVV10, optB88-vdW and RPBE are single points on those. optB88-vdW is close kin to rev-vdW-DF2, so their agreement shows little. RPBE has no dispersion, and can leave a molecule unbound on those structures, which acts as a false barrier to its landing, so its kinetics means little for bulky precursors.", "network": "The steps were listed by rule: the loss of each ligand, the scissions of small fragments, chosen transfers of H and of ligands, and the ways to volatile products. A step outside that list may be faster. A metal complex or silane that any of our cycles doses is taken only in the pose in which it lands, even where a step makes it on the face. Some have a form that is lower by 0.2 to about 2 eV, so such a step can be far too slow. A larger ligand breaks down only by the one or two routes that a rough search with the learned potential PET-MAD found easiest, and takes H in one order. That choice matters: for one Ru precursor, adding other cycles' carbon fragments cut the growth 7 to 600 times, and the precursor's own deposition thousands of times.", "rates": "Harmonic transition-state theory, on the adsorbates' own modes less a saddle's lowest, with those under 50 cm⁻¹ raised to that, and ideal gases with their full entropy. There's no tunnelling, and equivalent paths count once. Diffusion and a molecule's landing in its adsorbed state are assumed to have no barrier. An atom joins or leaves a solid, with no barrier, as a bare adatom. On a flat face a lone one usually lies well above the solid, so the last ligand may leave more easily at a real step or island. A metal atom can also do so with one of the face's O, as at a kink, and in a further run with one halogen. Either can give etching, which may or may not be real. Where DFT's layers of a compound film's own elements, or of Al or Zn, gather into islands, atoms also pass straight between those and the solids, which can speed etching as well as growth, though a step's values are a lone adatom's. Other atoms first have to leave theirs.", "simulation": "Our own mean-field rate equations, with 15 sites a nm² and nothing fitted to measurements, ran from the clean face for up to 100 cycles. Residues can go on building up for thousands, so even a growth that isn't marked as still changing may later fall, or stop. By-products never return, one with a metal, Si or B but no C or H leaves no faster than its vapour pressure in that functional allows (where it isn't also a reactant, and the calculated solids and 100 Pa of O2 can make it up; RPBE's is often many powers of ten above the others', and can give false etching), and the face keeps its structure. In a cycle, residues stay on top and block the face, and a solid that their chemical potentials favour is only noted. The precursor was also run by itself, on the steps that all its cycles on this face share, and once more with its metal's carbides, nitrides, oxides and phosphides free to grow and one atomic layer of the film within reach. Any carbon of its own can also become graphite, with no barrier, in a third such run, and in no other. In those three its own O, and its N except on a nitride, are crowded as its other fragments are. No other solid has a surface of its own, so the model can miss the growth of an oxide that ends a real window. The cycles ended sooner only where they repeated exactly, or were very slow to integrate. Any others are marked as still changing if their deposit varied by over 5% plus 0.005 atoms a nm² in the last 30, unless they swing. A swing's mean can depend on the time steps. Bare foreign adatoms that are under 1e-20 a site name no solid, unless the face also holds islands of them, or bare carbon chains.", "crowding": "A fragment's binding weakens as in DFT's layers of it, or of one with the same two or more atoms other than H, and steeply beyond the densest, which a small cell can make too sharp for a large ligand. Any other, and NH3, is raised by the layer's spreading pressure times its van der Waals footprint, and if it's volatile by at most its binding. Any attraction in DFT's layers is left out, unless single atoms gather into islands. A gas with a calculated vapour pressure counts as volatile above 1e-4 Pa, a sharp switch that can itself start or stop the growth. Only this cycle's own layers lend their curves, so another cycle on this face may crowd the same fragment differently. A molecule that may lie on top of the layer takes almost no room, so one that evaporates slowly can pile up past a layer. A metal complex's saddle is raised as its reactants are, and any other by the mean of its two sides. There are no hydrogen bonds between unlike species, so NH3 and H2O are hindered too much. In 5678 of our rev-vdW-DF2 calculations of a fragment or a saddle in a layer of another, made after this rule was chosen, the mean rise was 0.52 eV, and 0.80 eV by this rule, whose mean error was 0.50 eV (77% of the rises' mean size). 40% of those layers were of O, CO, Cl or F, and 75% on pure metals. A full layer can jam, since a step's products need their whole size in it, which can give a false lack of growth. Growth can be very sensitive to those sizes: making one residue 7% smaller cut one cycle's a hundredfold, and giving fragments that differ only in H their own sizes, in place of one, moved some onsets by over 200 K, in several functionals alike. The model also assumes that H crowds only H, that bare metal atoms crowd only each other, that a co-reactant's own O, N, halogen, Si, B, Al or Zn species crowd only each other (but for O beside a halide or oxide precursor), and that all the rest crowd each other. In DFT's layers those groups do crowd each other. The assumption stands in for a real layer's defects and for reactions on top of it, so the groups' amounts can add up to more than a real face holds. One further run has a single group. Where a layer was calculated in two cells, and its lone fragment binds more strongly in the wider one than in the narrower, that gain is left out, as is any smaller repulsion."}, "checks_against_measurements": ["This model missed our pass mark against published processes (70% of each outcome right, and temperatures within 50 K, better than guessing their median and 75% in order). So did an earlier version, whose cases guided its changes. It ran at its own doses, on flat faces, and is fitted to no case, but wasn't built blind to any. Growth counted, self-limited or not, at any temperature that the paper tried, unless one foreign solid stayed favoured. The figures are rev-vdW-DF2's. Its new cases are too few for a pass. Of 6 processes that grew the metal, it grew it in 3, but all of those are just old cases with one more dose. In 6 that grew an oxide or a nitride, it grew no metal, but nothing else either. For 7 precursors, its temperatures of decomposition were a mean 219 K from the published ones (42% of the absolute temperature; +162 K with its sign), or 120 K (23%; +40 K) if their carbon can become graphite, against 85 K for guessing their median. Many of the published ones are only upper bounds, and one is disputed. On the old cases, which are no test of the changes, it grew the metal in 19 of the 24 that did (RPBE in 4, and rev-vdW-DF2 in 2 if every adsorbate crowds every other), and wrongly in 3 of the 11 that didn't. It was off by 78 K (16%; +58 K) in 18 lowest reported temperatures of growth, against 47 K for guessing, and by 267 K (50%; +255 K) in 8 of decomposition, or 126 K (24%; +37 K) with graphite, against 86 K. Temperatures outside 50 to 650 °C count as those ends, and without graphite 9 of the 15 precursors didn't decompose below 650 °C. Most of the processes that grew the metal burn the ligands of Ru, Rh or Ir, and none confirms the model's growth from a chloride, or of a silicide or an aluminide.", "Against the tabulated enthalpies of 26 whole reactions of 12 precursors (halides, carbonyls and RuO₄), for each molecule of precursor, the mean absolute error was 1.57 eV (47% of the mean size) in rev-vdW-DF2, 1.59 (47%) in r²SCAN+rVV10, 1.94 (57%) in optB88-vdW and 1.76 (52%) in RPBE. Every one was too far uphill in every method, so the methods' spread doesn't show this error. VASP repeated three of them in all but RPBE, and was a further 0.05 to 0.36 eV uphill (2% to 13% of the error). In rev-vdW-DF2, 93 differences between them of over 0.3 eV (5.1 on average) were 15% off, and 95% had the right sign. So rev-vdW-DF2 missed our pass mark (0.5 eV and 15%). For 3 that burn two precursors' ligands, the mean absolute error was 5.53 eV (8.9% of the mean size) in rev-vdW-DF2, 4.46 (7.1%) in r²SCAN+rVV10, 5.67 (9.1%) in optB88-vdW and 4.88 (7.8%) in RPBE. So rev-vdW-DF2 missed our pass mark (the same).", "Against 15 barriers of small molecules on Ru, Rh, Ir and NiAl, derived from measurements (three are those of functionals that match molecular beams, one of them RPBE), the mean absolute error was 0.41 eV (46% of the mean size) in rev-vdW-DF2, 0.50 (55%) in r²SCAN+rVV10, 0.35 (39%) in optB88-vdW and 0.16 (18%) in RPBE. On average rev-vdW-DF2 put the 7 from the gas 0.56 eV (77%) too low, the 5 splittings on the surface 0.29 eV (31%) too low and the 3 recombinations 0.28 eV (22%) too high. In rev-vdW-DF2, 29 differences between them of over 0.2 eV (0.87 on average) were 58% off, and 86% had the right sign. So rev-vdW-DF2 missed our pass mark (0.2 eV and 25%, with differences under 50% off and 85% right in sign). RPBE met it. Trends between faces are barely tested. No measured case had a halogen, a precursor or a large ligand, or was on Mo or a silicide.", "Against 9 binding energies of H, O and small molecules on Ru, Rh and Ir, derived from measurements, the mean absolute error was 0.33 eV (29% of the mean size) in rev-vdW-DF2, 0.49 (43%) in r²SCAN+rVV10, 0.33 (29%) in optB88-vdW and 0.29 (25%) in RPBE. In rev-vdW-DF2, all of them were too strong. RPBE's error is mostly that of NH₃ and two alkanes, which it binds too weakly or not at all. In rev-vdW-DF2, 7 differences between them of over 0.2 eV (0.61 on average) were 25% off, and 100% had the right sign. So rev-vdW-DF2 missed our pass mark (0.2 eV and 25%, with differences under 50% off and 85% right in sign). Trends between faces are barely tested. No measured case had a halogen, a precursor or a large ligand, or was on Mo or a compound."], "this_network": {"fragments": 83, "steps": {"with a saddle": 131, "with an estimated top": 1}, "layers": 17}, "how_steps_are_given": "Each functional's list is the reaction energy and the barrier (electronic, in eV), and log10 of the rate constant per second at 200, 300 and 400 °C. All are for the bare face, and count from reactants that lie apart, so crowding changes them. A rate is the constant times each reactant's coverage, and a landing's is for one site at its dose's pressure. The bonds and the prefactor are rev-vdW-DF2's, and the prefactor goes with the electronic barrier at 300 °C. The lists of fastest steps rank only scissions, chosen transfers and desorption, and not additions or most other reverse steps, which may be faster.", "cycle": {"simulation": "rev-vdW-DF2's at 175 °C", "outcome": "unlimited growth, with solid C favoured", "its last cycle's balance for each Ir atom, to two figures, without traces but with side reactions, which an endless supply of gas can make huge": "Ir(Me-amd)(CO)2(g) → Ir(s) + 0.92 CH3NC(CH3)NCH2(g) + 0.13 CH3CN(g) + 0.069 HCN(g) + 2 CO(g) + 0.64 H2(g)", "doubt": "For its gases to leave at 175 °C, the model's crowding has to weaken their binding: CH3NC(CH3)NCH2's by at least 1.4 eV. On a real face they may stay, or react in another way.", "route": "One closed route along that cycle's net flows, for one unit of Ir. Others run beside it, so its net reaction needn't be the balance. On balance this route takes up no CH3OH.", "net": {"reaction": "Ir(Me-amd)(CO)2(g) → Ir(s) + CH3NC(CH3)NCH2(g) + 2 CO(g) + 1/2 H2(g)", "electronic energy, and free energy at 200, 300 and 400 °C with each gas at 1 bar, in eV": {"rev-vdW-DF2": [2.55, 0.64, 0.3, -0.04], "r²SCAN+rVV10": [2.72, 0.8, 0.46, 0.12], "optB88-vdW": [2.55, 0.63, 0.29, -0.05], "RPBE": [2.53, 0.61, 0.27, -0.07]}, "agreement": "The functionals agree on the sign at 300 °C, where they differ by up to 0.19 eV, or 58% of its mean size.", "by_other_methods": {"about": "Enthalpy at 298 K, partly from measurement. The gases and the solid's free atoms are in each method, in Gaussians, with rev-vdW-DF2's vibrations. The atoms condense by their elements' measured enthalpies of sublimation (CRC Handbook, 2000), and a compound forms from its elements in rev-vdW-DF2. It has no spin–orbit coupling, whose lowering of a heavy atom would put deposition further downhill. No rate or simulation uses it. Against the tabulated enthalpies of 12 reductions of gaseous halides and oxides by H₂, the mean absolute error was 0.46 eV (20% of the mean size) in ωB97M-V, 0.55 (23%) in ωB97M(2) and 0.35 (15%) in CCSD(T). So ωB97M-V missed our pass mark (0.5 eV and 15%). On the 26 reactions by which the slabs' methods were checked, the mean absolute error was 0.72 eV (21% of the mean size) in ωB97M-V, 0.85 (25%) in ωB97M(2) and 0.32 (9.4%) in CCSD(T). On the 3 that burn ligands, the mean absolute error was 1.68 eV (2.7% of the mean size) in ωB97M-V, 1.68 (2.7%) in ωB97M(2) and 0.32 (2.1%) in CCSD(T) (on the 1 that gave a value). No scored case had Rh or Ir.", "enthalpy_at_25_°C_eV": {"CCSD(T)": 2.01, "ωB97M-V": 1.7, "ωB97M(2)": 2.52}}}, "doses": [{"dose": "Ir(Me-amd)(CO)2", "sum": "Ir(Me-amd)(CO)2(g) → Ir(s) + CH3NC(CH3)NCH2(g) + 2 CO(g) + 1/2 H2(g)", "steps": [{"step": "Ir(Me-amd)(CO)2(g) → Ir(Me-amd)(CO)2*", "rev-vdW-DF2": [-3.39, 0.0, 3.6, 3.6, 3.6], "r²SCAN+rVV10": [-3.96, 0.0, 3.6, 3.6, 3.6], "optB88-vdW": [-3.36, 0.0, 3.6, 3.6, 3.6], "RPBE": [-1.46, 0.0, 3.6, 3.6, 3.6]}, {"step": "Ir(Me-amd)(CO)2* → Ir(CH3NC(CH3)NCH2)(CO)2* + H*", "rev-vdW-DF2": [-0.35, 0.47, 6.1, 6.7, 7.1], "r²SCAN+rVV10": [-0.49, 0.4, 6.9, 7.3, 7.6], "optB88-vdW": [-0.21, 0.52, 5.6, 6.3, 6.8], "RPBE": [0.4, 1.27, -2.5, -0.4, 1.1], "bonds_at_the_saddle": "C–H 1.64 Å", "log10_prefactor": 10.8}, {"step": "Ir(CH3NC(CH3)NCH2)(CO)2* → Ir(CO)2* + CH3NC(CH3)NCH2*", "rev-vdW-DF2": [-0.12, 0.28, 9.3, 9.9, 10.2], "r²SCAN+rVV10": [-0.11, 0.29, 9.2, 9.7, 10.1], "optB88-vdW": [-0.2, 0.27, 9.4, 10.0, 10.3], "RPBE": [-0.58, 0.25, 9.6, 10.1, 10.5], "bonds_at_the_saddle": "Ir–C 2.21 Å", "log10_prefactor": 12.3}, {"step": "CH3NC(CH3)NCH2* → CH3NC(CH3)NCH2(g)", "rev-vdW-DF2": [3.32, 3.32, -14.9, -9.0, -4.8], "r²SCAN+rVV10": [3.77, 3.77, -19.8, -13.0, -8.2], "optB88-vdW": [3.23, 3.23, -13.9, -8.1, -4.1], "RPBE": [1.62, 1.62, 3.2, 6.0, 8.0], "log10_prefactor": 20.2}, {"step": "Ir(CO)2* → Ir(CO)* + CO*", "rev-vdW-DF2": [-0.04, 0.29, 9.3, 9.8, 10.2], "r²SCAN+rVV10": [-0.11, 0.22, 10.0, 10.4, 10.7], "optB88-vdW": [-0.03, 0.3, 9.2, 9.7, 10.1], "RPBE": [0.04, 0.43, 7.8, 8.6, 9.2], "bonds_at_the_saddle": "Ir–C 2.98 Å", "log10_prefactor": 12.4}, {"step": "Ir(CO)* → Ir* + CO*", "rev-vdW-DF2": [0.11, 0.48, 7.4, 8.2, 8.8], "r²SCAN+rVV10": [0.08, 0.45, 7.6, 8.4, 9.0], "optB88-vdW": [0.12, 0.52, 6.9, 7.9, 8.5], "RPBE": [0.26, 0.73, 4.7, 6.0, 7.0], "bonds_at_the_saddle": "Ir–C 2.27 Å", "log10_prefactor": 12.4}, {"step": "CO* → CO(g)", "times": "2", "rev-vdW-DF2": [2.18, 2.18, -6.5, -2.7, 0.0], "r²SCAN+rVV10": [2.43, 2.43, -9.2, -4.8, -1.8], "optB88-vdW": [2.13, 2.13, -6.0, -2.3, 0.4], "RPBE": [1.8, 1.8, -2.5, 0.7, 2.9], "log10_prefactor": 16.5}, {"step": "2 H* → H2*", "times": "1/2", "rev-vdW-DF2": [0.96, 1.01, 4.0, 6.0, 7.3], "r²SCAN+rVV10": [1.18, 1.19, 2.2, 4.4, 6.0], "optB88-vdW": [0.88, 0.95, 4.7, 6.5, 7.8], "RPBE": [0.77, 0.93, 4.9, 6.7, 7.9], "bonds_at_the_saddle": "H–H 0.76 Å", "log10_prefactor": 14.9}, {"step": "H2* → H2(g)", "times": "1/2", "rev-vdW-DF2": [0.05, 0.05, 11.1, 11.0, 11.0], "r²SCAN+rVV10": [0.06, 0.06, 11.0, 10.9, 10.9], "optB88-vdW": [0.06, 0.06, 11.0, 10.9, 10.9], "RPBE": [-0.02, 0.0, 11.8, 11.6, 11.5], "log10_prefactor": 11.4}, {"step": "Ir* → Ir(s)", "reaction_energy_eV": {"rev-vdW-DF2": -1.83, "r²SCAN+rVV10": -1.93, "optB88-vdW": -1.73, "RPBE": -1.72}}]}]}, "competing_reactions": {"fastest_steps_of_each_reactant_and_ligand": {"Ir(Me-amd)(CO)2*": [{"step": "Ir(Me-amd)(CO)2* → Ir(Me-amd)(CO)* + CO*", "rev-vdW-DF2": [-0.36, 0.07, 8.9, 9.0, 9.0], "r²SCAN+rVV10": [-0.52, 0.0, 10.0, 9.9, 9.8], "optB88-vdW": [-0.37, 0.14, 8.1, 8.3, 8.4], "RPBE": [0.11, 0.82, 0.9, 2.3, 3.4], "bonds_at_the_saddle": "Ir–C 2.39 Å", "log10_prefactor": 9.5}, {"step": "Ir(Me-amd)(CO)2* → Ir(CO)2* + Me-amd*", "note": "Its top is the highest of several saddles.", "rev-vdW-DF2": [-0.12, 0.31, 7.0, 7.6, 8.0], "r²SCAN+rVV10": [-0.17, 0.24, 7.7, 8.2, 8.5], "optB88-vdW": [-0.16, 0.33, 6.8, 7.4, 7.9], "RPBE": [-0.07, 0.81, 1.7, 3.2, 4.3], "bonds_at_the_saddle": "Ir–N 2.21 Å", "log10_prefactor": 10.3}, {"step": "Ir(Me-amd)(CO)2* → Ir(CH3NC(CH3)NCH2)(CO)2* + H*", "values": "as above"}, {"step": "Ir(Me-amd)(CO)2* → Ir(Me-amd)(CO)2(g)", "rev-vdW-DF2": [3.39, 3.39, -16.7, -10.5, -6.2], "r²SCAN+rVV10": [3.96, 3.96, -22.7, -15.5, -10.4], "optB88-vdW": [3.36, 3.36, -16.3, -10.2, -6.0], "RPBE": [1.46, 1.46, 3.9, 6.5, 8.3], "log10_prefactor": 19.3}], "CH3OH*": [{"step": "CH3OH* → CH3OH(g)", "rev-vdW-DF2": [0.71, 0.71, 9.6, 10.7, 11.4], "r²SCAN+rVV10": [0.9, 0.9, 7.5, 9.0, 10.0], "optB88-vdW": [0.73, 0.73, 9.4, 10.5, 11.3], "RPBE": [0.04, 0.04, 13.0, 13.1, 13.1], "log10_prefactor": 16.9}, {"step": "Me-amd* + CH3OH* → HMe-amd* + CH3O*", "rev-vdW-DF2": [0.3, 0.34, 7.9, 8.5, 9.0], "r²SCAN+rVV10": [0.26, 0.36, 8.4, 8.9, 9.3], "optB88-vdW": [0.38, 0.38, 7.1, 7.8, 8.4], "RPBE": [0.81, 0.81, 2.5, 4.1, 5.2], "bonds_at_the_saddle": "O–H 1.30 Å, N–H 1.20 Å", "log10_prefactor": 11.6}, {"step": "CH3OH* → CH2OH* + H*", "rev-vdW-DF2": [-0.22, 0.72, 6.8, 7.9, 8.7], "r²SCAN+rVV10": [-0.32, 0.75, 6.5, 7.7, 8.5], "optB88-vdW": [-0.16, 0.81, 5.9, 7.1, 8.1], "RPBE": [-0.01, 0.75, 6.5, 7.7, 8.5], "bonds_at_the_saddle": "C–H 1.53 Å", "log10_prefactor": 14.3}], "Me-amd*": [{"step": "Me-amd* + CH3OH* → HMe-amd* + CH3O*", "values": "as above"}, {"step": "Me-amd* → CH3NC(CH3)NCH2* + H*", "rev-vdW-DF2": [-0.35, 0.68, 7.0, 8.0, 8.8], "r²SCAN+rVV10": [-0.44, 0.63, 7.5, 8.5, 9.2], "optB88-vdW": [-0.25, 0.82, 5.5, 6.8, 7.7], "RPBE": [-0.11, 0.92, 4.4, 5.9, 7.0], "bonds_at_the_saddle": "C–H 1.41 Å", "log10_prefactor": 14.0}], "CO*": [{"step": "CO* → CO(g)", "values": "as above"}, {"step": "CO* → C* + O*", "rev-vdW-DF2": [1.25, 3.12, -20.5, -14.8, -10.8], "r²SCAN+rVV10": [1.18, 3.24, -21.8, -15.9, -11.8], "optB88-vdW": [1.36, 3.23, -21.7, -15.8, -11.7], "RPBE": [1.66, 3.49, -24.5, -18.1, -13.6], "bonds_at_the_saddle": "C–O 1.82 Å", "log10_prefactor": 12.6}]}, "the_precursor_alone": {"about": "One dose and purge of the precursor on the clean face at 400 °C, in rev-vdW-DF2's simulation.", "gases_given_off_less_taken_up_per_nm2": {"CO(g)": 350, "Ir(Me-amd)(CO)2(g)": -180, "H2(g)": 150, "CH3NC(CH3)NCH2(g)": 140, "HCN(g)": 39, "CH3CN(g)": 38, "C2H2(g)": 16}, "left_on_each_nm2": {"C*": 3.0, "CH*": 1.3, "C2*": 1.0, "CHC*": 0.31}, "one_of_its_routes": "Ir(Me-amd)(CO)2(g) → Ir(s) + CH3NC(CH3)NCH2(g) + 2 CO(g) + 1/2 H2(g)", "steps": [{"step": "Ir(Me-amd)(CO)2(g) → Ir(Me-amd)(CO)2*", "values": "as above"}, {"step": "Ir(Me-amd)(CO)2* → Ir(Me-amd)(CO)* + CO*", "values": "as above"}, {"step": "Ir(Me-amd)(CO)* → Ir(Me-amd)* + CO*", "rev-vdW-DF2": [0.04, 0.57, 8.9, 9.9, 10.7], "r²SCAN+rVV10": [0.1, 0.67, 7.8, 9.1, 10.0], "optB88-vdW": [0.02, 0.54, 9.3, 10.3, 11.0], "RPBE": [-0.7, 0.0, 13.0, 13.1, 13.1], "bonds_at_the_saddle": "Ir–C 2.47 Å", "log10_prefactor": 15.0}, {"step": "Ir(Me-amd)* → Ir* + Me-amd*", "rev-vdW-DF2": [0.26, 0.58, 4.8, 5.9, 6.6], "r²SCAN+rVV10": [0.22, 0.55, 5.0, 6.0, 6.8], "optB88-vdW": [0.27, 0.55, 5.0, 6.0, 6.8], "RPBE": [0.82, 1.25, -2.4, -0.1, 1.6], "bonds_at_the_saddle": "Ir–N 2.60 Å", "log10_prefactor": 10.9}, {"step": "Me-amd* → CH3NC(CH3)NCH2* + H*", "values": "as above"}, {"step": "CH3NC(CH3)NCH2* → CH3NC(CH3)NCH2(g)", "values": "as above"}, {"step": "CO* → CO(g)", "times": "2", "values": "as above"}, {"step": "2 H* → H2*", "times": "1/2", "values": "as above"}, {"step": "H2* → H2(g)", "times": "1/2", "values": "as above"}, {"step": "Ir* → Ir(s)", "values": "as above"}]}, "by_thermodynamics": {"about": "Each reactant's most favourable overall reaction by itself or with the film, whatever its rate, among the calculated solids and this network's gases, by rev-vdW-DF2's free energy at 300 °C.", "Ir(Me-amd)(CO)2": {"reaction": "Ir(Me-amd)(CO)2(g) → Ir(s) + 11/4 C(s) + CO2(g) + N2(g) + 9/4 CH4(g)", "electronic energy, and free energy at 200, 300 and 400 °C with each gas at 1 bar, in eV": {"rev-vdW-DF2": [-2.71, -4.66, -5.02, -5.37], "r²SCAN+rVV10": [-2.84, -4.79, -5.15, -5.5], "optB88-vdW": [-2.67, -4.62, -4.98, -5.33], "RPBE": [-2.54, -4.49, -4.85, -5.2]}, "agreement": "The functionals agree on the sign at 300 °C, where they differ by up to 0.30 eV, or 6% of its mean size."}, "CH3OH": {"reaction": "CH3OH(g) → 1/4 CO2(g) + 3/4 CH4(g) + 1/2 H2O(g)", "electronic energy, and free energy at 200, 300 and 400 °C with each gas at 1 bar, in eV": {"rev-vdW-DF2": [-0.68, -0.99, -1.04, -1.09], "r²SCAN+rVV10": [-0.7, -1.01, -1.06, -1.11], "optB88-vdW": [-0.68, -0.99, -1.04, -1.1], "RPBE": [-0.78, -1.09, -1.15, -1.2]}, "agreement": "The functionals agree on the sign at 300 °C, where they differ by up to 0.11 eV, or 10% of its mean size."}}, "decomposition_in_the_gas": {"method": "Single points in Gaussian bases in our DFT code, on PBE0-D3(BJ) structures, for the single steps that a search with the learned potential OrbMol-v2 found likeliest. Saddles have transition-state theory's rates, and bonds that break without one a ceiling, from rejoining at every collision. The rates are for 10 Pa of the vapour in 100 Pa of N2, and are forward ones alone, so less is lost where the products rejoin. Surfaces, chains and routes of several steps aren't counted, and can be far faster. Against 5 measured rates of silanes' and aluminium alkyls' eliminations at high pressure, the rates were off by a mean factor of 18.1 in ωB97M-V, 19.8 in PBE0-D3(BJ) and 86.0 in r²SCAN-D4. As free-energy barriers, in ωB97M-V, 8 differences between them of over 0.2 eV (0.68 on average) were 29% off, and 100% had the right sign. So ωB97M-V missed our pass mark (tenfold, with differences under 50% off and 85% right in sign). No transition metal's rate was checked, nor the slowing at low pressure. These rates aren't in the simulation.", "Ir(Me-amd)(CO)2": {"fastest_at_400_°C": "Ir(Me-amd)(CO)2 → Ir(Me-amd)(CO) + CO", "log10 of a ceiling on the calculated channels' forward rate per second at 200, 300 and 400 °C": {"ωB97M-V": [-10.6, -5.5, -1.9], "PBE0-D3(BJ)": [-13.8, -8.2, -4.2], "r²SCAN-D4": [-14.9, -9.1, -5.0], "ωB97M(2)": [-12.5, -7.1, -3.3], "CCSD(T)": [-11.4, -6.2, -2.5]}}, "CH3OH": {"fastest_at_400_°C": "CH3OH → CH3 + OH", "log10 of a ceiling on the calculated channels' forward rate per second at 200, 300 and 400 °C": {"ωB97M-V": [-27.2, -20.1, -15.0], "PBE0-D3(BJ)": [-26.3, -19.3, -14.4], "r²SCAN-D4": [-24.5, -17.9, -13.2], "ωB97M(2)": [-27.5, -20.3, -15.2], "CCSD(T)": [-26.8, -19.7, -14.8]}}}}, "simulated_growth": {"about": "Simulated every 25 °C. Growth is the metal's atoms a nm² in the last cycle, and counts from 0.15. It's unlimited, as in chemical vapour deposition, if it's over 30 or if a dose of the precursor by itself still deposits over a quarter as much after 200 to 1,900 s of it, on the shared steps, which lack any traps or routes that this cycle's add. That deposit may then still be changing, by tenfold or more. What one reactant deposits otherwise is named at about that share, and etching is a net loss of the metal. Such rates assume an endless supply of gas. Self-limited growth needn't be saturated, since the cycle may clear the residues that stop a reactant by itself. A window is where growth is self-limited, the metal's share of the deposit is within 9 at.% of the film's, the precursor doesn't go on depositing with its residues, and no foreign solid is named. One is named only if it's favoured at the end of every dose (in unlimited growth, of the precursor's), among the elements and the incomplete set of compounds, nearly all binary, that were calculated. The face also has to hold over one atom a nm² of each of its foreign elements, even if only in whole ligands, so a solid may be favoured within a window too. Of several, the one that gains most for each of its atoms is named, though another may be more stable. All four functionals put every checked deposition from a halide, a carbonyl or RuO4 too far uphill, by about half of its enthalpy's mean size, so a lack of growth, or etching, may be false even where they agree.", "doubt": "The precursor's carbon has no sink in the model's main runs, so any that stays shuts the face, and limits the growth by assumption. A lack of deposition by the precursor alone, or a window's upper end, is therefore no sign that it's stable. In the other limit, if its carbon can also become graphite with no barrier, which may be too easy, the precursor alone first goes on depositing at 175 °C in rev-vdW-DF2. Only bare C atoms and chains become graphite, so any other fragments can jam the face, and delay that by over 100 K.", "rev-vdW-DF2": {"outcomes": {"50 to 150 °C": "no growth of Ir, with solid C favoured", "175 °C": "unlimited growth, with solid C favoured", "200 to 225 °C": "no growth of Ir, with solid C favoured", "250 to 650 °C": "unlimited growth, with solid C favoured"}, "°C": [100, 150, 200, 250, 300, 350, 400], "Ir in a cycle": [0.019, 0.07, 0.093, 0.33, 5.7, 32, 170], "Ir from the precursor alone, with no sink for its carbon": [0.025, 0.022, 0.056, 0.21, 2.4, 26, 170], "Ir from the precursor alone, if its residues can form solids, and its carbon graphite, with no barrier": [0.025, 0.026, 0.55, 5.0, 35, 300, 1600], "still_changing_in_the_last_cycle": "175 to 200 °C", "earlier_cycles_that_did_grow_where_the_last_doesn't,_if_ten_or_more": {"200 °C": 72, "225 °C": 22}, "C left in broken ligands by its first dose": [7.5, 12, 14, 8.9, 11, 11, 7.0], "at_150_°C_where_the_cycles_give_no_growth": {"left_on_each_nm2": {"CHNC(CH3)NC*": 3.3, "CHCNCH*": 0.21}, "most_limiting_step": "Ir(Me-amd)(CO)2* → Ir(CH3NC(CH3)NCH2)(CO)2* + H*, in the dose and purge of Ir(Me-amd)(CO)2. Its barrier on the bare face is 0.47 eV. Made ten times faster both ways, it raises the growth a few cycles later from 0.07 to 0.26, the most of 8 tried that pile up no residue. Over the last 20 of 200 more cycles the mean growth is 0.22 with that haste, and 0.069 without."}}, "r²SCAN+rVV10": {"outcomes": {"50 to 250 °C": "no growth of Ir, with solid C favoured", "275 to 300 °C": "self-limited growth, with solid C favoured", "325 to 650 °C": "unlimited growth, with solid C favoured"}, "°C": [100, 150, 200, 250, 300, 350, 400], "Ir in a cycle": [0.0074, 0.016, 0.13, 0.12, 2.3, 7.3, 28], "Ir from the precursor alone, with no sink for its carbon": [0.0091, 0.0076, 0.072, 0.11, 0.45, 3.7, 28], "Ir from the precursor alone, if its residues can form solids, and its carbon graphite, with no barrier": [0.0091, 0.008, 0.12, 1.4, 6.5, 52, 450], "still_changing_in_the_last_cycle": "225 °C", "earlier_cycles_that_did_grow_where_the_last_doesn't,_if_ten_or_more": {"200 °C": 40, "225 °C": 50, "250 °C": 17}, "C left in broken ligands by its first dose": [8.1, 9.5, 15, 13, 7.8, 12, 8.5], "at_250_°C_where_the_cycles_give_no_growth": {"left_on_each_nm2": {"CHCNCH*": 4.2, "CH*": 0.37}, "most_limiting_step": "Ir(Me-amd)(CO)2* → Ir(CH3NC(CH3)NCH2)(CO)2* + H*, in the dose and purge of Ir(Me-amd)(CO)2. Its barrier on the bare face is 0.40 eV. Made ten times faster both ways, it raises the growth a few cycles later from 0.12 to 0.44, the most of 20 tried that pile up no residue. Over the last 20 of 200 more cycles the mean growth is 0.44 with that haste, and 0.12 without."}}, "optB88-vdW": {"outcomes": {"50 to 150 °C": "no growth of Ir, with solid C favoured", "175 to 650 °C": "unlimited growth, with solid C favoured"}, "°C": [100, 150, 200, 250, 300, 350, 400], "Ir in a cycle": [0.052, 0.12, 0.5, 1.7, 28, 140, 400], "Ir from the precursor alone, with no sink for its carbon": [0.03, 0.064, 0.26, 1.4, 19, 120, 400], "Ir from the precursor alone, if its residues can form solids, and its carbon graphite, with no barrier": [0.03, 0.079, 0.9, 8.7, 76, 370, 1100], "still_changing_in_the_last_cycle": "100 to 125 and 200 °C", "earlier_cycles_that_did_grow_where_the_last_doesn't,_if_ten_or_more": {"100 °C": 25, "125 °C": 20, "150 °C": 18}, "C left in broken ligands by its first dose": [7.2, 12, 13, 9.6, 10, 10, 5.7], "at_150_°C_where_the_cycles_give_no_growth": {"left_on_each_nm2": {"CHNC(CH3)NC*": 3.2, "CHCNCH*": 0.17, "CNH*": 0.15}, "most_limiting_step": "Ir(Me-amd)(CO)2* → Ir(CH3NC(CH3)NCH2)(CO)2* + H*, in the dose and purge of Ir(Me-amd)(CO)2. Its barrier on the bare face is 0.52 eV. Made ten times faster both ways, it raises the growth a few cycles later from 0.12 to 0.49, the most of 8 tried that pile up no residue. Over the last 20 of 200 more cycles the mean growth is 0.36 with that haste, and 0.12 without."}}, "RPBE": {"outcomes": {"50 °C": "no growth of Ir", "75 to 175 °C": "no growth of Ir, with solid C favoured", "200 to 275 °C": "unlimited growth, with solid C favoured", "300 to 650 °C": "no growth of Ir, with solid C favoured"}, "°C": [100, 150, 200, 250, 300, 350, 400], "Ir in a cycle": [0.0081, 0.035, 0.22, 0.22, 0.14, 0.14, 0.14], "Ir from the precursor alone, with no sink for its carbon": [0, 0.019, 0.15, 0.12, 0.051, 0.049, 0.048], "Ir from the precursor alone, if its residues can form solids, and its carbon graphite, with no barrier": [0, 0.019, 0.22, 0.42, 1.0, 0.14, 0.14], "still_changing_in_the_last_cycle": "200 and 250 to 650 °C", "earlier_cycles_that_did_grow_where_the_last_doesn't,_if_ten_or_more": {"300 °C": 81, "325 °C": 86, "350 °C": 86, "375 °C": 83, "400 °C": 84}, "C left in broken ligands by its first dose": [0.17, 0.79, 1.4, 1.4, 1.7, 1.2, 0.97], "at_175_°C_where_the_cycles_give_no_growth": {"left_on_each_nm2": {"CO*": 2.8, "CNH*": 0.39, "CH*": 0.37, "C*": 0.058}, "most_limiting_step": "None was confirmed. Making CO* → CO(g) ten times faster both ways raises the growth a few cycles later from 0.15 to 0.44, the most of 9 tried that pile up no residue, but that gain fades. Over the last 20 of 200 more cycles the mean growth is 0.16 with that haste, and 0.14 without. No other step was followed so long."}}, "rev-vdW-DF2, if every adsorbate crowds every other": {"50 °C": "no growth of Ir", "75 to 100 °C": "no growth of Ir, with solid C favoured", "125 to 650 °C": "unlimited growth, with solid C favoured"}}, "one_simulated_cycle": {"about": "Cycle 100 of rev-vdW-DF2's simulation at 175 °C, on each nm². Only the largest amounts are given.", "doses": [{"dose": "Ir(Me-amd)(CO)2", "gases_given_off_less_taken_up": {"CO(g)": 0.4, "Ir(Me-amd)(CO)2(g)": -0.2, "CH3NC(CH3)NCH2(g)": 0.18, "H2(g)": 0.12, "CH3CN(g)": 0.0082, "HCN(g)": 0.0053}, "left_after_its_purge": {"CHNC(CH3)NC*": 2.0, "CHCNCH*": 1.7, "CNH*": 0.068}}, {"dose": "CH3OH", "gases_given_off_less_taken_up": {"CH3CN(g)": 0.018, "HCN(g)": 0.0085, "H2(g)": 0.0064}, "left_after_its_purge": {"CHNC(CH3)NC*": 2.0, "CHCNCH*": 1.7, "CNH*": 0.062}}]}, "simulated_window_up_to_400_°C": {"rev-vdW-DF2": "none", "r²SCAN+rVV10": "none", "optB88-vdW": "none", "RPBE": "none", "agreement": "No functional has one.", "rev-vdW-DF2, if every adsorbate crowds every other": "none", "self-limited growth, without the window's other conditions": {"rev-vdW-DF2": "none", "r²SCAN+rVV10": "275 to 300 °C", "optB88-vdW": "none", "RPBE": "none"}}}